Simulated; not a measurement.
{"formula": "Sr2MgNi2", "space_group": "Immm", "property": "Bader charges", "method": {"name": "r²SCAN, with Bader's analysis of the density", "program": "our DFT code", "known_error": "In our tests on over 100 crystals, our DFT code's and VASP's mean charges of an element differed by 0.01 e in the median, and by about 0.3 e at most, in perchlorates, where our DFT code's match a calculation with all the electrons."}, "notes": ["A Bader charge is not an oxidation state: in a salt it's usually smaller, and in an alloy it also counts how the atoms share the space.", "Our own script averages the atoms' charges, and gives any maximum of the density on a bond between two like atoms of a non-metal or metalloid to those atoms.", "Electrons between the atoms, as in an electride, count as an atom's unless the density has a maximum there."], "structure": {"cell": {"a": 4.303, "b": 5.867, "c": 9.541}, "sites": [["Sr", "4i", 0, 0, 0.3002], ["Mg", "2b", 0, 0.5, 0.5], ["Ni", "4g", 0, 0.2974, 0]], "relaxed_in": "r²SCAN", "starting_structure": "a calculated one from the Alexandria database"}, "values": {"mean_charges_e": {"Sr": 1.17, "Mg": 0.91, "Ni": -1.63}, "mean_basin_volumes_Å3": {"Sr": 21.4, "Mg": 14.9, "Ni": 31.4}}, "ground_state": {"method": "r²SCAN", "program": "our DFT code", "energy_above_hull_meV_per_atom": 141, "magnetic_order": "none"}, "run_times": {"this_property": ["Our DFT code, r²SCAN single point with Bader charges (5 atoms, 800 k-points): 26 s on 4 vCPUs (Intel Xeon)."]}}